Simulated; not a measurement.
{"formula": "AgZn3Al2", "space_group": "Pmc2_1", "property": "electric field gradients and quadrupole couplings", "method": {"name": "r²SCAN", "program": "dft", "known_error": "In our tests on 74 crystals, 83 quadrupole couplings of various elements lay typically 10% from the measured ones, and within 25% four times in five, though small ones can be far off."}, "notes": ["The gradients are for atoms at rest. Vzz is the tensor's principal value of largest size. A coupling is the size of eQVzz/h, for the isotope's tabulated quadrupole moment Q (Stone, IAEA, INDC(NDS)-0833, 2021). A site's number counts its element's sites in the structure's order."], "caution": "Some of these results are doubtful; see the notes after them.", "values": {"sites": {"Ag": {"Vzz_1e21_V_per_m2": 1.99, "asymmetry": 0.81}, "Zn1": {"Vzz_1e21_V_per_m2": -2.91, "asymmetry": 0.2, "isotope": "67Zn", "quadrupole_coupling_size_MHz": 8.58, "highest_NQR_line_MHz": 2.55}, "Zn2": {"Vzz_1e21_V_per_m2": -1.47, "asymmetry": 0.54, "isotope": "67Zn", "quadrupole_coupling_size_MHz": 4.33, "highest_NQR_line_MHz": 1.24}, "Zn3": {"Vzz_1e21_V_per_m2": -1.96, "asymmetry": 0.19, "isotope": "67Zn", "quadrupole_coupling_size_MHz": 5.78, "highest_NQR_line_MHz": 1.72}, "Al1": {"Vzz_1e21_V_per_m2": -1.11, "asymmetry": 0.55, "Vzz_axis": "along its bonds to Ag and Zn", "isotope": "27Al", "quadrupole_coupling_size_MHz": 3.93, "highest_NQR_line_MHz": 1.12}, "Al2": {"Vzz_1e21_V_per_m2": -1.11, "asymmetry": 0.26, "Vzz_axis": "towards a neighbouring Zn", "isotope": "27Al", "quadrupole_coupling_size_MHz": 3.92, "highest_NQR_line_MHz": 1.16}}}, "structure": {"cell": {"a": 4.705, "b": 7.993, "c": 4.929}, "sites": [["Ag", "2a", 0, 0.0902, 0], ["Zn", "2a", 0, 0.4228, 0.0057], ["Zn", "2b", 0.5, 0.0835, 0.6593], ["Zn", "2b", 0.5, 0.2519, 0.1499], ["Al", "2a", 0, 0.2498, 0.4958], ["Al", "2b", 0.5, 0.4179, 0.649]], "relaxed_in": "r²SCAN", "starting_structure": "a calculated one from the Alexandria database"}, "ground_state": {"method": "r²SCAN", "program": "dft", "energy_above_hull_meV_per_atom": 65, "magnetic_order": "none"}, "notes_on_the_results": {"notes": ["At Al2, a coarser mesh of k-points changes the gradient by 6%.", "By Löwdin's projections, Al1's p orbital along the axis of Vzz holds 1.04 electrons, and the two across it 0.96 each on average; Al2's p orbital along the axis of Vzz holds 1.02 electrons, and the two across it 0.90 each on average. These counts move charge from anions to cations, so they compare only between sites with like neighbours, and to about 0.03 electron. In our tests an imbalance of under 0.2 electron followed the gradient poorly.", "At Ag, Zn1, Zn2 and Zn3, a coarser mesh of k-points may change the gradient by up to a quarter, or by 0.04 × 10²¹ V/m² where it is small.", "Where the asymmetry is near 1, Vzz's sign and axis say little."]}, "run_times": {"this_property": ["r²SCAN single point with electric field gradients (12 atoms, 980 k-points): 15 s on 16 vCPUs (AMD EPYC).", "r²SCAN single point with electric field gradients (12 atoms, 480 k-points): 38 s on 4 vCPUs (AMD EPYC).", "r²SCAN single point (12 atoms, 480 k-points): 45 s on 4 vCPUs (AMD EPYC).", "Together these used 9.5 vCPU-minutes."]}}